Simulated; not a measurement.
{"formula": "In6S7", "space_group": "P2_1/m", "property": "relaxed structure and ground state", "method": {"name": "SCAN", "program": "VASP 6.6.1", "in_general": "The crystal is relaxed with density functional theory in VASP, a plane-wave PAW code, using SCAN, a meta-GGA functional, with spin. DFT starts from a learned potential's guess (PET-MAD or PET-OMat) where that lies near the starting structure, and from the starting structure too where the guess goes far. A few collinear magnetic orders are tried wherever a moment survives, and the relaxation keeps the starting symmetry unless such an order lowers it. All this is at 0 K, for perfectly ordered crystals, without zero-point energy, spin–orbit coupling, a Hubbard U or long-range dispersion forces. VASP gives the energies, forces and stresses, and our own optimiser moves the atoms and the cell, with the stress corrected for the finite cutoff."}, "structure": {"cell": {"a": 9.139, "b": 3.898, "c": 17.353, "beta": 101.81}, "sites": [["In", "2e", 0.0244, 0.25, 0.104], ["In", "2e", 0.0682, 0.25, 0.6236], ["In", "2e", 0.3266, 0.25, 0.9687], ["In", "2e", 0.4686, 0.25, 0.7769], ["In", "2e", 0.6453, 0.25, 0.4534], ["In", "2e", 0.8162, 0.25, 0.6875], ["S", "2e", 0.1166, 0.25, 0.8481], ["S", "2e", 0.166, 0.25, 0.4969], ["S", "2e", 0.2392, 0.25, 0.2282], ["S", "2e", 0.5364, 0.25, 0.0893], ["S", "2e", 0.5576, 0.25, 0.5897], ["S", "2e", 0.7537, 0.25, 0.3244], ["S", "2e", 0.8317, 0.25, 0.9678]], "relaxed_in": "SCAN", "starting_structure": "a measured one from the Crystallography Open Database", "before_relaxation": {"space_group": "P2_1/m", "cell": {"a": 9.09, "b": 3.887, "c": 17.192, "beta": 101.95}, "sites": [["In", "2e", 0.0213, 0.25, 0.1044], ["In", "2e", 0.0662, 0.25, 0.6214], ["In", "2e", 0.3281, 0.25, 0.9682], ["In", "2e", 0.4704, 0.25, 0.7747], ["In", "2e", 0.6447, 0.25, 0.4535], ["In", "2e", 0.8181, 0.25, 0.6889], ["S", "2e", 0.1174, 0.25, 0.8461], ["S", "2e", 0.1654, 0.25, 0.4947], ["S", "2e", 0.2403, 0.25, 0.2283], ["S", "2e", 0.5359, 0.25, 0.0895], ["S", "2e", 0.5562, 0.25, 0.5906], ["S", "2e", 0.7563, 0.25, 0.3257], ["S", "2e", 0.8311, 0.25, 0.9675]]}}, "values": {"volume_Å3_per_atom": 23.27, "density_g_per_cm3": 5.01, "formation_energy_eV_per_atom": -0.682, "band_gap_eV": 0.48, "least_direct_gap_eV": 0.48, "magnetic_order": "none"}, "measured": ["Measured at an unlisted temperature: a = 9.090 Å, b = 3.887 Å, c = 17.192 Å and β = 101.95° (Hogg and Duffin, Acta Crystallographica 23, 111, 1967; COD 2310405). The relaxed volume is 1.8% larger. In the measured cell, the relaxed fractional coordinates put every atom within 0.05 Å of its measured place."], "notes_on_the_results": {"notes": ["Relaxed In₆S₇: space group P2_1/m, 26 atoms in the primitive cell, 23.27 Å³ per atom, 5.01 g/cm³", "Neighbours: In1, In3 and In5 have 6 S at 2.53 to 2.78 Å [InS₆ octahedron, angles 84 to 99°]. In2 has 5 S (1 at 2.54, 2 at 2.58 and 2 at 3.30 Å) and 1 In at 2.75 Å [1 more S at 3.83 Å]. In4 has 7 S at 3.04 to 3.51 Å [1 more S at 3.67 Å]. In6 has 3 S (2 at 2.55 and 1 at 2.61 Å) and 1 In at 2.75 Å [InS₃, with angles of 96 and 100°]. S1 has 3 In (1 at 2.53 and 2 at 2.57 Å). S2 and S3 have 5 In (3 at 2.54 to 2.63 and 2 at 3.30 to 3.32 Å). S4 and S6 have 5 In (3 at 2.53 to 2.63 and 2 at 3.04 to 3.09 Å). S5 has 5 In (4 at 2.61 to 2.69 and 1 at 3.51 Å). S7 has 5 In (1 at 2.64 and 4 at 2.78 Å).", "Formation energy: −0.682 eV per atom, from tetragonal In (space group I4/mmm) and orthorhombic S₈ (space group Fddd).", "Magnetism: no moments survive from a start with parallel spins.", "Band gap (SCAN): 0.48 eV, direct, at the zone-boundary point k = (0, 0, 0.5). Here k is in the reciprocal axes of the conventional cell."]}, "run_times": {"this_calculation": ["The learned potential PET-MAD, first guess at the structure, which DFT may not use (26 atoms): 12 s on 4 vCPUs (Intel Xeon).", "VASP, SCAN single point (26 atoms, 8 k-points, spin-polarised, light settings): 11 min on 4 vCPUs (AMD EPYC).", "The learned potential PET-OMat, finite-difference Hessian to precondition DFT's relaxation, 2 runs (26 atoms): 14 to 19 s each on 4 vCPUs (AMD EPYC).", "VASP, SCAN relaxation, 2 runs (26 atoms): 34 min (36 k-points, 3 steps) and 54 min (16 k-points, 11 steps) on 16 vCPUs (AMD EPYC).", "VASP, SCAN single point with band energies (26 atoms, 36 k-points, bands at 100 k-points): 52 min on 16 vCPUs (AMD EPYC).", "Together these used 38 vCPU-hours."]}}